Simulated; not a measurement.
{"formula": "Rh3In2S2", "space_group": "R-3m", "property": "surface energy and work function", "of": {"face": "(1 0 -1 1)", "terminations": ["RhIn, with S at 0.99 Å beneath it as cut", "S, with Rh2In at 1.31 Å beneath it as cut"]}, "method": {"name": "r²SCAN on a slab", "program": "dft", "known_error": "In our r²SCAN tests, work functions were 0.2 eV too low on average and up to 0.7 (37 faces of 16 crystals), and five elements' mean surface energies within 21% of measurement; compounds' are untested."}, "notes": ["The surface stress is rough: in our test on one face of a metal, it went from 0.8 to 1.9 N/m with the mesh and the thickness.", "The cut breaks 11.1 Rh–In (2.79 to 2.82 Å), 7.4 Rh–Rh (2.82 Å), 3.7 In–S (2.92 Å) and 3.7 Rh–S (2.29 Å) bonds per nm², besides 7.4 In–S (3.32 Å) contacts, for the two new faces together.", "The slab's two sides differ, so its energy and stress are their means, and any pair of numbers is in the order of the terminations.", "The slab is bare and stoichiometric. A learned potential (PET-OMat) chose its cut and starting positions, from which r²SCAN relaxed it, with its middle held. A reconstruction may have been missed, and no other thickness was tried."], "structure": {"cell": {"a": 5.632, "c": 13.608}, "sites": [["Rh", "9d", 0.5, 0, 0.5], ["In", "3a", 0, 0, 0], ["In", "3b", 0, 0, 0.5], ["S", "6c", 0, 0, 0.2851]], "relaxed_in": "r²SCAN", "starting_structure": "a calculated one from the Materials Project", "slab": {"atoms": 21, "thickness_A": 13.8, "surface_cell": {"a": 5.58, "b": 5.58, "gamma": 119.4}}}, "values": {"mean_surface_energy_J_per_m2": 1.22, "work_function_eV": [4.18, 5.28], "mean_tensile_surface_stress_averaged_over_directions_N_per_m": 0.9, "outer_atoms_move_out_from_slab_middle_A": [{"In": -0.06, "Rh": -0.06}, {"S": -0.03}]}, "ground_state": {"method": "r²SCAN", "program": "dft", "energy_above_hull_meV_per_atom": 0, "magnetic_order": "none"}, "notes_on_the_results": {"notes": ["Another cut of this face gives 1.12 J/m²."]}, "run_times": {"this_property": ["The learned potential PET-OMat, first guess at the structure, which DFT may not use (7 atoms): 10 s on 4 vCPUs (Intel Xeon).", "The learned potential PET-OMat, screening and relaxations of candidate slabs, 3 runs (at most 112 atoms): from 47 s (1 face) to 4.2 min (12 faces) on 16 vCPUs (AMD EPYC), summing to 6.0 min.", "r²SCAN relaxation in a fixed cell, 5 runs (cell with vacuum): from 20 s (21 atoms, 49 k-points, 5 steps) to 68 s (28 atoms, 49 k-points, 6 steps) on 16 vCPUs (AMD EPYC), summing to 3.9 min.", "r²SCAN single point, 7 runs: from 19 s (21 atoms, 100 k-points, cell with vacuum) to 76 s (42 atoms, 60 k-points, cell with vacuum) on 16 vCPUs (AMD EPYC), summing to 6.3 min.", "r²SCAN single point, 3 runs (7 atoms): from 38 s (1,500 k-points) to 84 s (1,700 k-points) on 4 vCPUs (AMD EPYC), summing to 2.7 min.", "Together these used 4.5 vCPU-hours.", "These runs were for 5 cuts of its faces together."]}}